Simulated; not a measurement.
{"material": "amorphous Zn₅₃Sn₃₈Ga₉ oxide", "family": "amorphous oxide semiconductors", "design": {"base": "Zn", "second": "Sn", "second_percent": 38, "third": "Ga", "third_percent": 9, "fourth": null, "fourth_percent": 0}, "nominal_atomic_percent": {"Ga": 3.71, "O": 58.76, "Sn": 15.67, "Zn": 21.86}, "method": "The learned potential PET-MAD-S 1.6 cooled 6 melts of about 101 atoms (starting temperature 3300 to 4100 K) at 72 to 220 K/ps, with its pressure corrected to DFT's, to 45% of their starting temperature, and then to 300 K in a few ps. r²SCAN+rVV10 then relaxed each glass's atoms and volume at 0 K. Springs kept the hot anions from pairing. So fast a quench leaves more disorder than a real glass has, and the composition may really crystallise or unmix. VASP then calculated the cells in r²SCAN+rVV10 at one k-point, without spin. A cell counts as relaxed if no force is over 0.15 eV/Å. A learned potential proposes how the ions follow a strain or a field, and directions in which it slides are pinned. That can leave one cell's modulus a fifth too high. The moduli are Voigt's averages, an upper bound. Neighbours are counted within 1.32 times the cation's usual distance to its three nearest anions, and their means are over the cations. The mean bond length averages each kind of bond's median. The formation energy is from the elements' crystals and molecules, whose runs had their own cutoff and k-meshes, with no correction. The electrons' responses are plain r²SCAN's. ε∞ is from our DFT code, by perturbation theory on a 3×3×3 mesh, with the cells as VASP had relaxed them. The ions' part of κ is VASP's, with Born charges from a finite field at one k-point. The spectrum is VASP's, of independent electrons on a 3×3×3 mesh, with the empty bands raised by HSE06's shift. Tauc's line is fitted where α is 30,000 to 200,000 per cm, and no gap is given where it ends well below the cells' lowest transitions. The index is at 633 nm, from our DFT code's ε∞, with that spectrum's dispersion.", "check_against_measurements": {"summary": "Against measurements on dense films and bulk glasses of oxides and oxynitrides, this method's mean error, and its root-mean-square error in a change, were: density 1% low and 5% (45 cases); Young's modulus 18% low and 21% (29 cases); index 1% high and 3% (34 cases); dielectric constant κ 3% low and 37% (76 cases); Tauc gap 13% low and 23% (31 cases, and 1 with no value). Over amorphous materials of all sorts, they were 1% high and 2% for 50 bond lengths, and 1% high and 13% for 53 coordination numbers. No formation energy or thermal conductivity was compared. Those cases had ε∞ from VASP's finite field at one k-point, so the index and κ with our DFT code's ε∞ haven't been compared with measurements.", "properties": {"density": {"bar": "met", "least_change_taken_as_resolved": "12%"}, "Young's modulus": {"bar": "missed, with an error in a change of 21% (23% among films), against a bar of 11% and 64% for predicting no change", "least_change_taken_as_resolved": "26%"}, "refractive index": {"bar": "missed, with an error in a change of 4.1% among films, against a bar of 3.5% and 19% for predicting no change", "least_change_taken_as_resolved": "7%"}, "dielectric constant κ": {"bar": "missed, with an error in a change of 37% (45% among films), against a bar of 15% and 90% for predicting no change", "least_change_taken_as_resolved": "57%"}, "mean bond length": {"bar": "missed, with an error in a change of 2.7% among films, against a bar of 2% and 22% for predicting no change", "least_change_taken_as_resolved": "4%"}, "mean coordination number": {"bar": "missed, with an error in a change of 13% (15% among films), against a bar of 10% and 69% for predicting no change", "least_change_taken_as_resolved": "17%"}}}, "density_g_per_cm3": {"mean": 6.074, "standard_error": 0.027, "cells": 6}, "youngs_modulus_gpa": {"mean": 109.85, "standard_error": 1.933, "cells": 6}, "refractive_index": {"mean": 2.102, "standard_error": 0.007, "cells": 4}, "static_dielectric_constant": {"mean": 15.648, "standard_error": 0.706, "cells": 4}, "mean_coordination": {"mean": 4.988, "standard_error": 0.037, "cells": 6}, "mean_bond_length_angstrom": {"mean": 2.021, "standard_error": 0.003, "cells": 6}, "formation_energy_ev_per_atom": {"mean": -1.7, "standard_error": 0.007, "cells": 6}, "reuss_lower_bound_on_youngs_modulus_gpa": 99.22, "neighbours": {"Ga": {"O": {"number": 4.591, "median_distance_angstrom": 1.893}}, "O": {"Ga": {"number": 0.285, "median_distance_angstrom": 1.893}, "Sn": {"number": 1.518, "median_distance_angstrom": 2.06}, "Zn": {"number": 1.696, "median_distance_angstrom": 2.008}}, "Sn": {"O": {"number": 5.674, "median_distance_angstrom": 2.06}}, "Zn": {"O": {"number": 4.561, "median_distance_angstrom": 2.008}}}, "notes_on_the_results": {"remarks": ["1 of the 6 melts showed Bragg peaks at first, and ended amorphous only when cooled again, faster.", "HSE06's highest filled and lowest empty levels at Γ, which may be a defect's, lie 2.38, 2.32, 2.26, 2.65 eV apart in the cells. It puts the six levels on each side of the gap 1.22 eV further apart, on average, than r²SCAN does.", "No Tauc gap is given, since the fitted line ends below the cells' lowest transitions.", "The cells' own indices are 2.094, 2.111, 2.116, 2.087, and those cells' mean density is 6.109 g/cm³."]}, "run_times": ["melt and quench on the learned potential PET-MAD-S 1.6, 2 runs (102 atoms): 6,760 to 7,100 s each on 4 vCPUs (Intel Xeon).", "r²SCAN response to a field in our DFT code, 4 runs (99 to 102 atoms): 28 to 34 s each on one H100."]}